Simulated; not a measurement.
{"formula": "CaPt2Bi2", "space_group": "P2_1/m", "property": "relaxed structure and formation energy", "method": {"name": "r²SCAN+rVV10", "program": "dft"}, "notes": ["A learned potential took the relaxation's first steps, and DFT finished it. No distortion of lower symmetry was looked for, except any that an order of spins or orbitals brings, so the crystal may be unstable against one.", "The values with spin–orbit coupling rest on a further run, with no atom moved. All the others leave it out. In our tests on four compounds of Pb, formation energies lay 0.12 eV per atom below measured enthalpies on average without the coupling, and 0.03 below with it.", "The hull is built from a list of measured and predicted phases of these elements, in the same method. Most of those were relaxed by a learned potential and then loosely by DFT, which in a few left the potential's cell as it was.", "In our tests the cohesive energies of 22 transition metals missed by 0.4 eV per atom on average, and a compound carries its elements' errors in proportion.", "Without spin–orbit coupling, which lowers free atoms of Tl, Pb, Bi and Po, the cohesive energy is too high.", "The states at the Fermi level are averaged over about 0.1 eV.", "A label such as Pt1 counts that element's sites, in the structure's order.", "The formation energy is relative to fcc Ca, fcc Pt and rhombohedral Bi.", "Our list of phases has no other structure of this formula, so none was compared."], "structure": {"cell": {"a": 5.296, "b": 4.568, "c": 10.426, "beta": 103.85}, "sites": [["Ca", "2e", 0.1066, 0.25, 0.2772], ["Pt", "2e", 0.6992, 0.25, 0.8751], ["Pt", "2e", 0.8361, 0.25, 0.4954], ["Bi", "2e", 0.24, 0.25, 0.9679], ["Bi", "2e", 0.4037, 0.25, 0.6203]], "relaxed_in": "r²SCAN+rVV10", "before_relaxation": {"source": "a calculated one from the Alexandria database", "space_group": "P2_1/m", "cell": {"a": 5.339, "b": 4.647, "c": 10.573, "beta": 103.16}, "sites": [["Ca", "2e", 0.1102, 0.25, 0.2799], ["Pt", "2e", 0.7021, 0.25, 0.872], ["Pt", "2e", 0.8352, 0.25, 0.4963], ["Bi", "2e", 0.2426, 0.25, 0.9716], ["Bi", "2e", 0.3994, 0.25, 0.6199]]}}, "values": {"formation_energy_eV_per_atom": -0.551, "energy_above_hull_meV_per_atom": 102, "cohesive_energy_eV_per_atom": 4.46, "band_gap_eV": 0.0, "states_at_fermi_level_per_eV_per_atom": 0.43, "unenhanced_sommerfeld_coefficient_mJ_per_K2_per_mol_of_atoms": 1.02, "density_g_per_cm3": 11.5, "volume_Å3_per_atom": 24.49, "magnetic_order": "none", "formation_energy_with_spin_orbit_eV_per_atom": -0.467, "band_gap_with_spin_orbit_eV": 0.0, "states_at_fermi_level_with_spin_orbit_per_eV_per_atom": 0.46, "dimensions_of_bonding": 3, "is_polar": false, "nearest_neighbours_Å": {"Pt–Bi": 2.74, "Ca–Pt": 2.96}, "neighbours": {"Ca": "5 Pt (1 at 2.96, 2 at 3.10 and 2 at 3.25 Å) and 6 Bi at 3.43 to 3.59 Å [2 more Bi at 3.88 Å]", "Pt1": "5 Bi at 2.74 to 2.82 Å and 2 Ca at 3.10 Å", "Pt2": "4 Bi (2 at 2.75, 1 at 2.89 and 1 at 2.98 Å), 2 Pt at 2.86 Å and 3 Ca (1 at 2.96 and 2 at 3.25 Å)", "Bi1": "4 Pt (2 at 2.78, 1 at 2.79 and 1 at 2.82 Å), 3 Ca (1 at 3.46 and 2 at 3.59 Å) and 4 Bi (2 at 3.52 and 2 at 3.60 Å)", "Bi2": "5 Pt at 2.74 to 2.98 Å and 3 Ca (2 at 3.43 and 1 at 3.55 Å) [2 more Ca at 3.88 Å]"}, "lowest_mixture_of_other_formulas": [{"formula": "PtBi2", "space_group": "Pbca", "share_of_atoms": 0.4, "formation_energy_eV_per_atom": -0.274, "structure_is_from": "the Materials Project"}, {"formula": "CaPtBi", "space_group": "Pnma", "share_of_atoms": 0.4, "formation_energy_eV_per_atom": -0.861, "structure_is_by_analogy": true}, {"formula": "CaPt2", "space_group": "Fd-3m", "share_of_atoms": 0.2, "formation_energy_eV_per_atom": -0.994, "structure_is_from": "the Materials Project"}], "energy_above_that_mixture_meV_per_atom": 102}, "notes_on_the_results": {"notes": ["No lower state came from starting with parallel spins."], "on_the_method": {"known_error": "On compounds with a large volume per atom in our tests, it missed measured formation enthalpies by 0.06 eV per atom and volumes by 1.7% on average. Its competing phases and elements may have used any of our builds. Put on one zero, their energies agreed within 0.13 meV per atom in nine of ten, but about one magnetic run in fifty ended in another state."}}, "run_times": {"relaxation_and_ground_state": ["The learned potential PET-MAD, first guess at the structure, which DFT may not use (10 atoms): 14 s on 4 vCPUs (Intel Xeon).", "r²SCAN+rVV10 single point, 2 runs (10 atoms): 14 s (40 k-points, spin-polarised) and 15 s (140 k-points, light settings) on 4 vCPUs (AMD EPYC).", "r²SCAN+rVV10 single point, 3 runs (10 atoms): from 9 s to 10 s (both of those: 140 k-points, spin-polarised, light settings) on 16 vCPUs (AMD EPYC), summing to 28 s.", "r²SCAN+rVV10 relaxation, 2 runs (10 atoms): 28 s (396 k-points, 6 steps) and 30 s (144 k-points, 7 steps) on 16 vCPUs.", "r²SCAN+rVV10 single point with band energies (10 atoms, 180 k-points, bands at 291 k-points): 15 s on 16 vCPUs (AMD EPYC).", "r²SCAN+rVV10 single point with density of states (10 atoms, 105 k-points, 840-point k-mesh for the density of states): 12 s on 16 vCPUs (AMD EPYC).", "r²SCAN+rVV10+SOC single point with density of states (10 atoms, 105 k-points, 840-point k-mesh for the density of states): 66 s on 16 vCPUs (AMD EPYC).", "Together these used 51 vCPU-minutes."]}}